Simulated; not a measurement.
{"material": "Sc(0001) on Sc-ended ScB₂(0001) (aluminium diboride structure)", "family": "metal films on borides", "design": {"metal": "Sc(0001)", "substrate": "ScB2(0001):Sc"}, "interface": "Sc(0001) on Sc-ended ScB₂(0001) (aluminium diboride structure)", "metal_structure": "hcp", "model": "A clean film on a clean face, at 0 K. It is strained to a common cell with at least six of its atoms to a layer, and never to a smaller one or a multiple of that, even where the two lattices match, so it usually meets the face at many different sites. The work of adhesion is the work to part them, or twice the metal's surface energy if that is less. The contact angle follows from it by the Young–Dupré equation.", "method": "r²SCAN+rVV10 with PAW at 450 eV, in the DFT code. The learned potential PET-MAD searched for the face's reconstruction and the film's placing, and DFT relaxed the lowest that it found, with the ceramic's lower half held and the film's outer layers rigid. There is no dipole correction. The metal's surface energy is for the film's own strain, by r²SCAN+rVV10, with its own PAW datasets and a smooth cutoff centred on 330 eV. The crystal was strained in the plane as the film is, and its planes' spacing was relaxed. A slab of eight such planes, with one cell in the plane and so no room to reconstruct, was relaxed, and counted from that crystal. With no strain that method gives 1.50 J/m², against 1.50 at 450 eV in the DFT code. Each material's crystal, the ceramic's surface energy and an insulator's band edges were calculated once beforehand, and aren't among this design's timed runs. The crystals and edges are from the DFT code, and a surface energy whose method isn't given above is from the DFT code.", "check_against_measurements": {"summary": "The work of adhesion was compared with published wetting, mostly read at second hand (Samsonov 1973, Passerone 2006 and 2007, and others). Nearly all is of liquid drops, whose works were divided by 0.78, the median ratio of the liquids' measured tensions to the calculated surface energies. On 18 pairs, changes were 1.21 J/m² off, against 1.36 for predicting none. All 18 were calculated to wet fully, though 13 were measured at over 90°, perhaps on oxidised faces. Each value is then twice the metal's surface energy, whatever the substrate. With one disputed pair, Cu on TiB₂, the method is no better than predicting no change. The height is unchecked. Those pairs are all on TiB₂, ZrB₂ and HfB₂, so the other borides are unchecked, as are films of Sb, Bi and compounds.", "properties": {"work of adhesion": {"bar": "missed, with an error in a change of 1.21 J/m² where at most 0.45 was allowed, and 55% of signs right where 80% were needed", "least_change_taken_as_resolved": "1.3 J/m²"}}}, "warnings": ["This face's ending names its highest atoms, or an ionic crystal's highest cation, which needn't make up its whole outer plane."], "caution": "Some of these results are doubtful; see the notes after them.", "work_of_adhesion_J_per_m2": 2.79, "work_to_part_J_per_m2": 2.79, "work_to_part_before_sides_relax_J_per_m2": 2.81, "work_to_part_by_PET_MAD_J_per_m2": 2.63, "given_back_as_sides_relax_J_per_m2": {"film": 0.02, "ceramic": 0.01}, "contact_angle_degrees": 37, "metal_surface_energy_J_per_m2": 1.55, "ceramic_surface_energy_mean_of_both_faces_J_per_m2": 3.67, "first_layer_above_highest_ceramic_atom_angstrom": 2.89, "first_layer_to_nearest_ceramic_atom": {"Sc–B": {"least_angstrom": 4.62, "mean_angstrom": 4.68, "film_atoms": 7, "film_atoms_near_the_least": 6, "near_means_within_angstrom": 0.35}, "Sc–Sc": {"least_angstrom": 2.99, "mean_angstrom": 3.13, "film_atoms": 7, "film_atoms_near_the_least": 7, "near_means_within_angstrom": 0.35}}, "in_the_top_angstrom_of_a_cell_of_the_bare_face": "1 Sc", "area_angstrom2": 59.7, "film_principal_strains": [-0.054, -0.054], "angle_as_laid_between_film_shortest_in_plane_bond_and_face_shortest_repeat_degrees": 21.8, "k_mesh": [4, 4, 1], "crystals": ["ScB₂ is indexed in P6/mmm, with a = 3.139 Å, c = 3.518 Å, as DFT relaxed it. It started from the Crystallography Open Database's entry 1510831, which PET-MAD relaxed first."], "structure_relaxed_by_PET_MAD": {"cell_angstrom": [[-7.849, 2.719, 0.0], [1.57, -8.156, 0.0], [0.0, 0.0, 30.602]], "elements": ["B", "B", "B", "B", "B", "B", "B", "B", "B", "B", "B", "B", "B", "B", "Sc", "Sc", "Sc", "Sc", "Sc", "Sc", "Sc", "B", "B", "B", "B", "B", "B", "B", "B", "B", "B", "B", "B", "B", "B", "Sc", "Sc", "Sc", "Sc", "Sc", "Sc", "Sc", "B", "B", "B", "B", "B", "B", "B", "B", "B", "B", "B", "B", "B", "B", "Sc", "Sc", "Sc", "Sc", "Sc", "Sc", "Sc", "Sc", "Sc", "Sc", "Sc", "Sc", "Sc", "Sc", "Sc", "Sc", "Sc", "Sc", "Sc", "Sc", "Sc", "Sc", "Sc", "Sc", "Sc", "Sc", "Sc", "Sc", "Sc", "Sc", "Sc", "Sc", "Sc", "Sc", "Sc"], "positions_angstrom": [[-3.143, -3.626, 5.5], [-4.713, -0.907, 5.5], [-6.283, 1.812, 5.5], [-0.004, -3.626, 5.5], [-1.574, -0.907, 5.5], [-1.574, -6.345, 5.5], [-6.283, -3.626, 5.5], [-1.57, -4.535, 5.5], [-3.14, -1.816, 5.5], [-4.71, 0.903, 5.5], [-6.279, -1.816, 5.5], [-0.0, -1.816, 5.5], [-0.0, -7.254, 5.5], [-4.71, -4.535, 5.5], [-3.141, -5.439, 7.097], [-4.711, -2.72, 7.097], [-6.28, -0.002, 7.097], [-0.002, -5.439, 7.097], [-1.571, -2.72, 7.097], [-3.141, -0.002, 7.097], [-0.002, -0.002, 7.097], [-3.139, -3.625, 8.917], [-4.709, -0.906, 8.917], [-6.279, 1.812, 8.917], [-0.0, -3.625, 8.917], [-1.57, -0.906, 8.917], [-1.57, -6.344, 8.917], [-6.279, -3.625, 8.917], [-1.57, -4.531, 8.917], [-3.139, -1.812, 8.917], [-4.709, 0.906, 8.917], [-6.279, -1.812, 8.917], [-0.0, -1.812, 8.917], [-0.0, -7.25, 8.917], [-4.709, -4.531, 8.917], [-3.139, -5.437, 10.673], [-4.711, -2.718, 10.673], [-6.28, 0.002, 10.672], [-0.002, -5.436, 10.672], [-1.571, -2.716, 10.673], [-3.14, 0.0, 10.673], [-0.0, 0.002, 10.673], [-3.141, -3.628, 12.453], [-4.713, -0.912, 12.461], [-6.277, 1.81, 12.461], [-0.003, -3.625, 12.461], [-1.569, -0.908, 12.463], [-1.57, -6.35, 12.462], [-6.284, -3.626, 12.462], [-1.57, -4.53, 12.463], [-3.143, -1.818, 12.462], [-4.708, 0.901, 12.462], [-6.282, -1.816, 12.461], [0.0, -1.813, 12.462], [-0.001, -7.253, 12.452], [-4.706, -4.536, 12.461], [-3.113, -5.435, 14.19], [-4.719, -2.746, 14.186], [-6.278, -0.002, 14.171], [-0.018, -5.438, 14.182], [-1.585, -2.702, 14.19], [-3.131, -0.02, 14.181], [1.58, -8.143, 14.182], [-9.192, -1.264, 17.08], [-9.651, -4.284, 17.095], [-6.694, -3.169, 17.088], [-10.053, -7.395, 17.089], [-7.204, -6.287, 17.088], [-12.16, -2.362, 17.087], [-4.71, -8.209, 17.171], [-10.332, -2.638, 19.78], [-10.763, -5.744, 19.783], [-7.855, -4.582, 19.777], [-12.784, -0.688, 19.782], [-8.297, -7.697, 19.78], [-5.394, -6.519, 19.783], [-7.409, -1.483, 19.782], [-9.203, -1.227, 22.51], [-9.652, -4.334, 22.51], [-6.736, -3.169, 22.51], [-10.1, -7.442, 22.51], [-7.185, -6.276, 22.51], [-12.118, -2.392, 22.51], [-4.718, -8.218, 22.51], [-10.324, -2.651, 25.102], [-10.773, -5.759, 25.102], [-7.858, -4.593, 25.102], [-12.791, -0.709, 25.102], [-8.306, -7.701, 25.102], [-5.391, -6.535, 25.102], [-7.409, -1.486, 25.102]]}, "structure_relaxed_by_DFT": {"cell_angstrom": [[-7.849, 2.719, 0.0], [1.57, -8.156, 0.0], [0.0, 0.0, 30.602]], "elements": ["B", "B", "B", "B", "B", "B", "B", "B", "B", "B", "B", "B", "B", "B", "Sc", "Sc", "Sc", "Sc", "Sc", "Sc", "Sc", "B", "B", "B", "B", "B", "B", "B", "B", "B", "B", "B", "B", "B", "B", "Sc", "Sc", "Sc", "Sc", "Sc", "Sc", "Sc", "B", "B", "B", "B", "B", "B", "B", "B", "B", "B", "B", "B", "B", "B", "Sc", "Sc", "Sc", "Sc", "Sc", "Sc", "Sc", "Sc", "Sc", "Sc", "Sc", "Sc", "Sc", "Sc", "Sc", "Sc", "Sc", "Sc", "Sc", "Sc", "Sc", "Sc", "Sc", "Sc", "Sc", "Sc", "Sc", "Sc", "Sc", "Sc", "Sc", "Sc", "Sc", "Sc", "Sc"], "positions_angstrom": [[-3.143, -3.626, 5.5], [-4.713, -0.907, 5.5], [-6.283, 1.812, 5.5], [-0.004, -3.626, 5.5], [-1.574, -0.907, 5.5], [-1.574, -6.345, 5.5], [-6.283, -3.626, 5.5], [-1.57, -4.535, 5.5], [-3.14, -1.816, 5.5], [-4.71, 0.903, 5.5], [-6.279, -1.816, 5.5], [-0.0, -1.816, 5.5], [-0.0, -7.254, 5.5], [-4.71, -4.535, 5.5], [-3.141, -5.439, 7.097], [-4.711, -2.72, 7.097], [-6.28, -0.002, 7.097], [-0.002, -5.439, 7.097], [-1.571, -2.72, 7.097], [-3.141, -0.002, 7.097], [-0.002, -0.002, 7.097], [-3.139, -3.625, 8.917], [-4.709, -0.906, 8.917], [-6.279, 1.812, 8.917], [0.0, -3.625, 8.917], [-1.57, -0.906, 8.917], [-1.57, -6.344, 8.917], [-6.279, -3.625, 8.917], [-1.57, -4.531, 8.917], [-3.139, -1.812, 8.917], [-4.709, 0.906, 8.917], [-6.279, -1.812, 8.917], [0.0, -1.812, 8.917], [0.0, -7.25, 8.917], [-4.709, -4.531, 8.917], [-3.14, -5.438, 10.658], [-4.709, -2.72, 10.658], [-6.279, -0.001, 10.65], [-0.0, -5.438, 10.658], [-1.57, -2.72, 10.658], [-3.14, -0.001, 10.657], [-0.0, -0.001, 10.658], [-3.14, -3.626, 12.444], [-4.711, -0.911, 12.446], [-6.276, 1.812, 12.447], [-0.003, -3.623, 12.447], [-1.569, -0.905, 12.449], [-1.569, -6.348, 12.449], [-6.283, -3.626, 12.45], [-1.572, -4.529, 12.45], [-3.143, -1.817, 12.45], [-4.708, 0.903, 12.446], [-6.282, -1.813, 12.446], [0.0, -1.811, 12.446], [-0.001, -7.252, 12.444], [-4.707, -4.533, 12.45], [-3.121, -5.439, 14.156], [-4.721, -2.737, 14.156], [-6.28, 0.001, 14.122], [-0.018, -5.437, 14.153], [-1.581, -2.704, 14.158], [-3.132, -0.018, 14.15], [1.578, -8.142, 14.153], [-9.197, -1.28, 17.048], [-9.661, -4.262, 17.037], [-6.678, -3.178, 17.034], [-10.036, -7.389, 17.052], [-7.219, -6.301, 17.032], [-12.177, -2.352, 17.049], [-4.713, -8.214, 17.111], [-10.349, -2.645, 19.681], [-10.759, -5.739, 19.703], [-7.855, -4.584, 19.692], [-12.779, -0.674, 19.682], [-8.285, -7.71, 19.681], [-5.401, -6.522, 19.702], [-7.406, -1.493, 19.701], [-9.202, -1.223, 22.393], [-9.65, -4.331, 22.393], [-6.735, -3.165, 22.393], [-10.098, -7.438, 22.393], [-7.183, -6.273, 22.393], [-12.117, -2.389, 22.393], [-4.717, -8.215, 22.393], [-10.323, -2.648, 24.985], [-10.771, -5.755, 24.985], [-7.856, -4.59, 24.985], [-12.789, -0.706, 24.985], [-8.304, -7.697, 24.985], [-5.389, -6.532, 24.985], [-7.408, -1.482, 24.985]]}, "notes_on_the_results": {"warnings": ["To fit the cell, the film's area is reduced by over 5%. The metal's surface energy is that strained film's. The comparison with measurements used unstrained ones, so it doesn't test this one.", "The work to part, the contact angle and any cap on the work of adhesion are the strained film's too. A thick film or a drop would shed the strain, and its values would need a less strained cell."]}, "run_times": ["search of a film's placings with PET-MAD (91 atoms): 44 s on 16 vCPUs (AMD EPYC).", "r²SCAN+rVV10 relaxation of a slab, 5 runs (28 to 91 atoms): 34 to 145 s each on 16 vCPUs (AMD EPYC, Intel Xeon).", "r²SCAN+rVV10 relaxation of a metal's crystal and slab, 2 runs (2 to 8 atoms): 29 to 31 s each on 16 vCPUs (Intel Xeon)."]}